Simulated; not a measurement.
{"material": "amorphous Al₂SiO₅", "defect": "W in place of Al", "method": "These results are calculated by density functional theory, in the hybrid HSE06 unless a key names another functional. The film is modelled by 6 periodic cells, with no surface, which were chosen from 8 for a low energy, a wide gap and few dangling bonds. First the learned potential PET-MAD-S 1.6 quenched them from the melt at about 70 K/ps, with springs to keep hot anions from pairing. r²SCAN then aged each by keeping whichever of over 100 local disturbances lowered it, and r²SCAN+rVV10 relaxed it to zero stress. Plain r²SCAN then relaxed its atoms once more. Each site is a random Al atom of a cell. The film only relaxes about the defect, and isn't melted or annealed with it, so an impurity that was there during growth may be bonded otherwise. Our plane-wave PAW DFT code relaxed each charge at fixed volume and spin, first in r²SCAN (500 eV) from distorted starts and from the neighbouring charges' structures, and then in HSE06 (450 eV) from the best of those, at the k-point (¼, ¼, ¼), with Γ too for the band edges. Spin–orbit coupling and zero-point motion are left out. Charged cells have Kumagai and Oba's correction, and vertical levels that of Gake et al., both in our own code, with the film's dielectric constants from perturbation theory in r²SCAN, at Γ in one to three of its cells.", "known_error": "In our tests, mostly on vacancies, H and main-group guests in oxides and nitrides, a site's thermodynamic level in HSE06 moved by 0.05 eV in VASP at the same structures (root mean square), by 0.2 in a cell four times as large, and by 0.2 with 60% more starts, which moved a mean of six sites by 0.1. Most hardly moved, and a few by 1 eV or more. Those starts moved HSE06's vertical levels by 0.4 eV, and formation energies in both HSE06 and r²SCAN by 0.2, apart from two sites in Si₃N₄. Where we compared them, HSE06's gaps of such cells lay from about 1.5 eV under measured ones (SiO₂ and AlN) to about 1 over (Nb₂O₅), so whether a level near an edge is in a real film's gap isn't settled.", "check_against_measurements": "In HSE06, eleven vertical levels in amorphous oxides were 0.9 eV from measured absorption, photoemission and detrapping energies (root mean square), which misses our bar of 0.6, though an absorption also has the attraction that these leave out. The error in a change was 1.2 eV, against 2.1 for predicting none. HSE06's thermodynamic levels in two silicate glasses failed against redox potentials in melts: under 80% of pairs were in order, and changes were worse than predicting none. A melt compensates each charge and these cells don't, and the errors follow the defect's charge, by about 1 eV for each unit.", "warnings": ["Some of these results are doubtful; see the notes after them."], "definitions": "A level is the Fermi level at which two relaxed charges are equal in energy, whatever barrier lies between them. A vertical level keeps the atoms of its first charge, and has no attraction between electron and hole. Each method's edges are its own highest filled and lowest empty levels of the same cell with nothing added. They can be tail states, and they and the film's own traps can lie on the miscoordinated atoms that a fast quench leaves. U is the level at which a charge gains an electron less that at which it loses one. It is given only at sites where every carrier is on or beside the defect, and the spin on the W changes in both steps with no bond between anions made or broken, so its mean needn't be the difference of the mean levels. A carrier counts as spread if under about half of it lies in a sphere of 15 atoms' volume. So small a cell can't hold a shallow, hydrogen-like state. A state with no unpaired electron is spin-restricted. Each method has its own state of each charge, which is the lowest that it found, except that one with a spread carrier has to be 0.7 eV lower to count, and one with a carrier trapped elsewhere 0.5 eV. Charges that weren't tried can be lower, as the film itself can trap further carriers. A bond is any contact within 0.45 Å of the covalent radii's sum that no third atom bridges at over 80°. Formation energies have the Fermi level at the method's own valence edge, and exchange atoms with bcc W and fcc Al. They leave out what the glass itself gained, where undoing the defect shows a gain. If the W held all the change, its formal valence would be the charge plus 3. An atom's spin or share is that in its Voronoi cell.", "charges_tried": ["+2", "+1", "0", "−1"], "charges_left_out_as_too_large_for_the_cell": ["+3"], "site": "5 of 6", "place_angstrom": [1.22, 1.0, 9.64], "bonds_of_the_Al_that_was_there_in_r2scan": "O at 1.71, O at 1.80, O at 1.81, O at 1.85, O at 1.97 Å", "the_host_cells_atoms_by_number_of_bonds_in_r2scan": {"Al": {"4": 16, "5": 10, "6": 2}, "O": {"2": 27, "3": 42, "4": 1}, "Si": {"4": 12, "5": 2}}, "structure_before_relaxing_made_from_the_r2scan_host": {"lattice_angstrom": [[11.009, -0.311, -0.228], [-0.307, 11.011, 0.206], [-0.23, 0.211, 10.823]], "positions_angstrom": {"Al1": [6.0, 6.7, 10.81], "Al2": [8.06, 6.81, 1.91], "Al3": [0.37, 4.8, 1.29], "Al4": [4.64, 6.06, 7.25], "Al5": [0.9, 2.07, 6.9], "Al6": [4.63, 9.27, 8.98], "Al7": [7.12, 8.75, 8.77], "Al8": [1.11, 8.43, 4.56], "Al9": [6.62, 0.71, 7.56], "Al10": [6.3, 3.85, 6.67], "Al11": [0.59, 6.85, 8.9], "Al12": [0.05, 7.91, 0.75], "Al13": [3.4, 9.08, 6.55], "Al14": [-0.31, 6.62, 5.74], "Al15": [2.68, 6.53, 0.57], "Al16": [4.84, 7.39, 2.57], "Al17": [4.71, 1.25, 10.15], "Al18": [0.21, 3.63, 4.38], "Al19": [6.1, 2.86, 4.04], "Al20": [9.0, 5.83, 9.9], "Al21": [4.12, 9.52, 1.2], "Al22": [1.09, 2.27, 1.63], "Al23": [0.47, 10.27, 6.88], "Al24": [3.29, 3.5, 5.77], "Al25": [4.14, 1.19, 2.29], "Al26": [9.71, 8.65, 3.17], "Al27": [2.98, 5.96, 4.7], "O28": [5.08, 4.39, 8.02], "O29": [6.64, 10.28, 4.28], "O30": [3.37, 5.22, 1.55], "O31": [9.57, 10.31, 3.63], "O32": [1.33, 3.64, 0.29], "O33": [3.64, 7.84, 1.3], "O34": [0.73, 3.86, 2.71], "O35": [11.27, 4.82, 8.83], "O36": [3.42, 10.2, 7.92], "O37": [9.53, 7.81, 12.54], "O38": [-0.74, 7.38, 10.05], "O39": [7.59, 7.9, 7.38], "O40": [7.44, 3.87, 5.0], "O41": [5.1, 1.23, 8.37], "O42": [0.92, 9.38, 3.14], "O43": [0.21, 7.14, 7.27], "O44": [4.15, 7.03, 4.07], "O45": [3.03, 1.08, 9.53], "O46": [4.92, 1.11, 3.83], "O47": [6.05, 10.01, 8.21], "O48": [10.23, 1.93, 3.92], "O49": [1.41, 6.71, 4.77], "O50": [5.23, 3.67, 2.74], "O51": [3.39, 5.31, 6.29], "O52": [10.36, 1.86, 0.96], "O53": [8.44, 0.55, 7.99], "O54": [6.32, 5.76, 6.58], "O55": [4.77, 2.99, 10.34], "O56": [8.71, 6.09, 5.76], "O57": [4.83, 5.66, 10.19], "O58": [2.82, 4.45, 9.2], "O59": [7.4, 10.8, 1.78], "O60": [1.57, 0.4, 7.8], "O61": [1.4, 3.33, 5.67], "O62": [1.69, 9.21, 6.05], "O63": [8.33, 5.56, 3.1], "O64": [8.27, 5.51, 8.35], "O65": [9.5, 4.51, 11.1], "O66": [4.2, 7.79, 7.51], "O67": [3.07, 4.32, 4.02], "O68": [7.25, 2.01, 3.01], "O69": [2.05, 7.24, 9.79], "O70": [1.07, 2.61, 8.75], "O71": [1.05, 0.82, 2.86], "O72": [1.0, 6.44, 1.28], "O73": [7.39, 2.65, 7.45], "O74": [6.27, 0.85, 5.9], "O75": [1.58, 0.84, 0.61], "O76": [9.24, 2.78, 9.27], "O77": [4.27, 9.83, 5.28], "O78": [5.08, 3.29, 5.51], "O79": [5.79, 8.08, 9.75], "O80": [0.28, 11.6, 5.72], "O81": [7.87, 8.38, 2.93], "O82": [10.21, 4.68, 4.69], "O83": [-0.73, 11.54, 9.81], "O84": [3.08, 2.0, 6.83], "O85": [10.14, 2.19, 6.81], "O86": [8.45, 9.37, 9.63], "O87": [7.81, 2.2, 0.4], "O88": [6.2, 6.7, 1.74], "O89": [7.98, 6.28, 0.12], "O90": [10.38, 7.8, 4.56], "O91": [9.98, 9.68, 7.44], "O92": [5.42, 9.14, 2.36], "O93": [0.95, 9.41, 0.73], "O94": [3.01, 2.53, 2.1], "O95": [3.02, 10.62, 2.09], "O96": [5.51, 1.0, 1.14], "O97": [4.38, 10.29, 10.47], "Si98": [3.69, 4.0, 2.53], "Si99": [7.77, 6.37, 7.09], "Si100": [7.14, 1.33, 1.6], "Si101": [8.93, 2.17, 7.82], "Si102": [6.91, 9.68, 2.84], "Si103": [8.55, 4.94, 4.53], "Si104": [4.4, 4.27, 9.52], "Si105": [9.3, 10.37, 8.72], "Si106": [1.29, 10.52, 1.91], "Si107": [3.41, 0.83, 7.93], "Si108": [1.3, 4.02, 9.49], "Si109": [9.34, 2.64, 0.05], "Si110": [5.34, 10.96, 4.97], "Si111": [10.85, 0.48, 3.82], "W112": [1.22, 1.0, 9.64]}}, "gap_in_hse06_ev": 5.68, "gap_in_r2scan_ev": 4.56, "levels": [{"charges": "+2/+1", "above_valence_edge_in_hse06_ev": 2.6, "below_conduction_edge_in_hse06_ev": 3.08, "above_valence_edge_in_r2scan_ev": 1.86}, {"charges": "+1/0", "above_valence_edge_in_hse06_ev": 3.53, "below_conduction_edge_in_hse06_ev": 2.15, "above_valence_edge_in_r2scan_ev": 2.6}, {"charges": "0/−1", "above_valence_edge_in_hse06_ev": 4.74, "below_conduction_edge_in_hse06_ev": 0.94, "above_valence_edge_in_r2scan_ev": 4.05}], "vertical_levels": [{"from_charge": "+2", "to_charge": "+1", "above_valence_edge_in_hse06_ev": 3.97, "below_conduction_edge_in_hse06_ev": 1.71}, {"from_charge": "+1", "to_charge": "+2", "above_valence_edge_in_hse06_ev": 1.29, "below_conduction_edge_in_hse06_ev": 4.4}, {"from_charge": "+1", "to_charge": "0", "above_valence_edge_in_hse06_ev": 5.66, "below_conduction_edge_in_hse06_ev": 0.03}, {"from_charge": "0", "to_charge": "+1", "above_valence_edge_in_hse06_ev": 1.54, "below_conduction_edge_in_hse06_ev": 4.15}, {"from_charge": "0", "to_charge": "−1", "above_valence_edge_in_hse06_ev": 5.96, "below_conduction_edge_in_hse06_ev": -0.27, "notes_on_hse06": ["Here it lies within the conduction band."]}, {"from_charge": "−1", "to_charge": "0", "above_valence_edge_in_hse06_ev": 3.65, "below_conduction_edge_in_hse06_ev": 2.04}], "u_by_charge_in_hse06_ev": {"+1": 0.93, "0": 1.21}, "states_in_hse06": [{"charge": "+2", "unpaired_electrons": 1, "carriers": "on or beside the defect", "lowest_of_the_charges_tried_at_fermi_levels": "below 2.60 eV", "formation_energy_in_r2scan_ev": 1.17, "correction_included_in_hse06_ev": 1.45, "bonds_of_the_added_W": "O at 1.77, O at 1.83, O at 1.94, O at 1.96, O at 2.06, O at 2.38 Å", "atoms_with_most_spin": [{"atom": "W112", "spin": 0.77}], "unpaired_electrons_tried_in_either_method": [1], "starts": {"HSE06": 2, "r²SCAN": 11}, "largest_force_ev_per_angstrom": 0.015, "relaxed_positions_of_atoms_that_moved_over_0.15_angstrom": {"Al3": [0.32, 4.94, 1.35], "Al4": [4.63, 6.06, 7.54], "Al22": [1.08, 2.44, 1.74], "Al25": [4.29, 1.48, 2.27], "O28": [4.94, 3.98, 7.86], "O30": [3.49, 5.31, 1.54], "O32": [1.33, 3.8, 0.37], "O42": [1.19, 9.31, 3.05], "O50": [5.12, 3.38, 2.64], "O54": [6.28, 5.67, 6.8], "O57": [4.98, 5.67, 9.59], "O70": [1.03, 2.52, 8.94], "O72": [0.98, 6.57, 1.37], "O75": [1.68, 1.03, 0.71], "O83": [-0.89, 11.43, 9.78], "O93": [0.93, 9.72, 0.63], "O94": [2.9, 2.63, 2.16], "O95": [3.11, 10.81, 2.06], "Si104": [4.4, 4.12, 9.37], "Si105": [9.14, 10.29, 8.54], "Si106": [1.43, 10.6, 2.05], "W112": [1.14, 0.79, 9.78]}}, {"charge": "+1", "unpaired_electrons": 2, "carriers": "on or beside the defect", "lowest_of_the_charges_tried_at_fermi_levels": "above 2.60 eV and below 3.53 eV", "formation_energy_in_r2scan_ev": 3.04, "correction_included_in_hse06_ev": 0.46, "bonds_of_the_added_W": "O at 1.85, O at 1.88, O at 2.02, O at 2.05, O at 2.06, O at 2.44 Å", "atoms_with_most_spin": [{"atom": "W112", "spin": 1.52}], "other_minima": [{"uncorrected_energy_over_this_in_hse06_ev": 0.2, "unpaired_electrons": 0}, {"uncorrected_energy_over_this_in_hse06_ev": 0.26, "unpaired_electrons": 0}], "unpaired_electrons_tried_in_either_method": [0, 2], "starts": {"HSE06": 3, "r²SCAN": 20}, "largest_force_ev_per_angstrom": 0.045, "relaxed_positions_of_atoms_that_moved_over_0.15_angstrom": {"Al1": [5.95, 6.66, 10.67], "Al4": [4.63, 6.09, 7.52], "Al26": [9.58, 8.59, 3.21], "O28": [4.92, 3.98, 7.84], "O41": [5.25, 1.28, 8.4], "O42": [1.1, 9.3, 3.09], "O45": [3.16, 1.22, 9.46], "O54": [6.29, 5.67, 6.79], "O55": [4.9, 3.07, 10.39], "O57": [5.0, 5.71, 9.52], "O75": [1.7, 0.94, 0.74], "O83": [-0.95, 11.56, 9.87], "O88": [6.11, 6.62, 1.6], "O93": [0.87, 9.63, 0.66], "Si104": [4.43, 4.15, 9.36], "Si107": [3.66, 0.95, 7.91], "W112": [1.19, 0.72, 9.75]}}, {"charge": "0", "unpaired_electrons": 1, "carriers": "on or beside the defect", "lowest_of_the_charges_tried_at_fermi_levels": "above 3.53 eV and below 4.74 eV", "formation_energy_in_r2scan_ev": 5.63, "bonds_of_the_added_W": "O at 1.76, O at 2.00, O at 2.09, O at 2.16, O at 2.24, O at 2.47, Si at 2.54 Å", "atoms_with_most_spin": [{"atom": "W112", "spin": 0.81}], "other_minima": [{"uncorrected_energy_over_this_in_hse06_ev": 1.01, "unpaired_electrons": 1}], "unpaired_electrons_tried_in_either_method": [1, 3], "starts": {"HSE06": 3, "r²SCAN": 22}, "largest_force_ev_per_angstrom": 0.013, "relaxed_positions_of_atoms_that_moved_over_0.15_angstrom": {"Al1": [6.0, 6.68, 10.61], "Al2": [7.98, 6.7, 1.81], "Al3": [0.34, 4.81, 1.48], "Al4": [4.68, 6.15, 7.54], "Al5": [0.75, 2.43, 7.16], "Al6": [4.81, 9.37, 8.95], "Al7": [7.35, 8.85, 8.9], "Al8": [1.05, 8.74, 4.68], "Al9": [6.84, 0.76, 7.56], "Al14": [-0.16, 6.62, 5.65], "Al18": [0.25, 3.51, 4.54], "Al20": [9.09, 5.7, 9.89], "Al23": [0.47, 10.14, 7.01], "Al24": [3.39, 3.63, 5.87], "Al26": [9.53, 8.52, 3.15], "O28": [4.92, 4.08, 7.86], "O31": [9.51, 10.24, 3.25], "O32": [1.31, 3.67, 0.45], "O34": [0.63, 3.74, 2.83], "O36": [3.64, 10.42, 7.85], "O39": [7.76, 7.79, 7.65], "O41": [5.41, 1.32, 8.51], "O42": [1.17, 9.24, 3.01], "O43": [0.12, 6.99, 7.28], "O44": [4.26, 6.96, 3.98], "O45": [3.15, 1.22, 9.34], "O47": [6.29, 10.08, 8.25], "O48": [10.61, 1.58, 4.32], "O49": [1.46, 6.88, 4.78], "O51": [3.49, 5.49, 6.36], "O53": [8.63, 0.77, 8.07], "O54": [6.34, 5.75, 6.84], "O57": [4.93, 5.78, 9.54], "O60": [1.24, 0.76, 7.38], "O61": [1.47, 3.44, 5.88], "O62": [1.78, 9.01, 6.32], "O64": [8.45, 5.33, 8.32], "O65": [9.51, 4.5, 11.27], "O66": [4.32, 7.95, 7.68], "O69": [2.02, 7.08, 9.82], "O70": [0.94, 2.54, 8.97], "O71": [1.08, 0.71, 2.75], "O76": [9.2, 2.9, 9.39], "O78": [5.13, 3.4, 5.4], "O79": [5.95, 8.23, 9.84], "O80": [0.36, 10.5, 5.24], "O81": [7.74, 8.28, 2.9], "O83": [1.0, 9.78, 8.9], "O84": [3.41, 2.05, 6.75], "O85": [10.09, 2.64, 6.87], "O86": [8.65, 9.61, 9.71], "O88": [6.13, 6.59, 1.55], "O89": [7.95, 6.15, 0.02], "O91": [9.79, 9.84, 7.27], "O93": [0.81, 9.5, 0.62], "O95": [3.05, 10.69, 1.95], "Si101": [8.91, 2.42, 7.89], "Si104": [4.37, 4.2, 9.37], "Si105": [9.49, 10.54, 8.69], "Si107": [3.88, 1.04, 7.86], "Si108": [1.25, 3.97, 9.66], "Si111": [10.94, 0.14, 3.74], "W112": [1.18, 0.35, 9.43]}}, {"charge": "−1", "unpaired_electrons": 0, "carriers": "on or beside the defect", "lowest_of_the_charges_tried_at_fermi_levels": "above 4.74 eV", "formation_energy_in_r2scan_ev": 9.68, "correction_included_in_hse06_ev": 0.05, "bonds_of_the_added_W": "O at 1.77, O at 2.09, O at 2.17, O at 2.22, O at 2.28, Si at 2.45, O at 2.52 Å", "unpaired_electrons_tried_in_either_method": [0, 2, 4], "starts": {"HSE06": 1, "r²SCAN": 28}, "largest_force_ev_per_angstrom": 0.037, "relaxed_positions_of_atoms_that_moved_over_0.15_angstrom": {"Al1": [6.02, 6.71, 10.6], "Al2": [8.0, 6.71, 1.8], "Al3": [0.36, 4.79, 1.48], "Al4": [4.67, 6.16, 7.53], "Al5": [0.75, 2.39, 7.16], "Al6": [4.8, 9.38, 8.95], "Al7": [7.34, 8.87, 8.84], "Al8": [1.01, 8.75, 4.69], "Al9": [6.83, 0.77, 7.56], "Al14": [-0.18, 6.61, 5.64], "Al18": [0.25, 3.5, 4.54], "Al20": [9.1, 5.7, 9.89], "Al23": [0.43, 10.16, 7.04], "Al24": [3.38, 3.64, 5.88], "Al26": [9.57, 8.54, 3.11], "Al27": [3.01, 6.11, 4.75], "O28": [4.92, 4.12, 7.86], "O31": [9.5, 10.26, 3.21], "O32": [1.3, 3.65, 0.45], "O34": [0.64, 3.74, 2.84], "O35": [11.25, 4.78, 8.97], "O36": [3.62, 10.43, 7.88], "O39": [7.75, 7.81, 7.59], "O41": [5.4, 1.32, 8.51], "O42": [1.09, 9.27, 3.03], "O43": [0.12, 6.96, 7.27], "O44": [4.25, 6.96, 3.97], "O45": [3.17, 1.24, 9.4], "O47": [6.26, 10.08, 8.19], "O48": [10.58, 1.58, 4.33], "O49": [1.45, 6.88, 4.78], "O51": [3.48, 5.5, 6.36], "O53": [8.58, 0.78, 8.14], "O54": [6.34, 5.76, 6.82], "O55": [4.89, 3.14, 10.4], "O57": [4.93, 5.8, 9.56], "O60": [1.34, 0.76, 7.28], "O61": [1.46, 3.43, 5.88], "O62": [1.77, 9.03, 6.31], "O64": [8.44, 5.37, 8.32], "O65": [9.51, 4.51, 11.28], "O66": [4.3, 7.96, 7.67], "O69": [2.04, 7.09, 9.81], "O70": [0.97, 2.55, 8.95], "O76": [9.2, 2.93, 9.4], "O78": [5.12, 3.41, 5.4], "O79": [5.96, 8.24, 9.81], "O80": [0.27, 10.47, 5.26], "O81": [7.76, 8.3, 2.87], "O83": [0.97, 9.74, 8.84], "O84": [3.45, 2.1, 6.8], "O85": [10.08, 2.61, 6.88], "O86": [8.59, 9.59, 9.74], "O88": [6.14, 6.61, 1.54], "O89": [7.96, 6.15, 0.02], "O91": [9.74, 9.89, 7.31], "Si101": [8.91, 2.4, 7.92], "Si105": [9.52, 10.54, 8.8], "Si107": [3.82, 1.05, 7.9], "Si108": [1.26, 3.97, 9.65], "Si111": [10.92, 0.14, 3.74], "W112": [1.15, 0.32, 9.4]}}], "notes_on_the_results": {"warnings": ["HSE06 often shares a hole between two O in silica, as at five of our six sites of Al there, where spin resonance finds it on one."]}}